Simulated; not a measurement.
{"formula": "Ti5InGa2", "space_group": "I4/mcm", "property": "relaxed structure and formation energy", "method": {"name": "r²SCAN", "program": "dft", "known_error": "On alloys and other crystals with few anions or none in our tests, it missed measured formation enthalpies by 0.05 eV per atom and volumes by 1.5% on average. Its competing phases and elements may have used any of our builds. Put on one zero, their energies agreed within 0.13 meV per atom in nine of ten, but about one magnetic run in fifty ended in another state."}, "notes": ["A learned potential took the relaxation's first steps, and DFT finished it. No distortion of lower symmetry was looked for, except any that an order of spins or orbitals brings, so the crystal may be unstable against one.", "The hull is built from a list of measured and predicted phases of these elements, in the same method. Most of those were relaxed by a learned potential and then loosely by DFT, which in a few left the potential's cell as it was.", "In our tests the cohesive energies of 22 transition metals missed by 0.4 eV per atom on average, and a compound carries its elements' errors in proportion.", "The states at the Fermi level are averaged over about 0.1 eV.", "A label such as Ti1 counts that element's sites, in the structure's order.", "The formation energy is relative to ω-Ti (lower in r²SCAN than its usual form), tetragonal In and α-Ga.", "Our list of phases has no other structure of this formula, so none was compared.", "r²SCAN can give a metal moments that are too large, or that the real one lacks, and can choose the wrong order."], "values": {"formation_energy_eV_per_atom": -0.351, "energy_above_hull_meV_per_atom": 66, "cohesive_energy_eV_per_atom": 4.29, "band_gap_eV": 0.0, "states_at_fermi_level_per_eV_per_atom": 0.53, "unenhanced_sommerfeld_coefficient_mJ_per_K2_per_mol_of_atoms": 1.26, "density_g_per_cm3": 5.87, "volume_Å3_per_atom": 17.46, "magnetic_order": "antiferromagnetic", "kind_of_order_is_decided_in_this_method": true, "net_moment_μB_per_formula_unit": 0.0, "dimensions_of_bonding": 3, "is_polar": false, "nearest_neighbours_Å": {"Ti–Ga": 2.63, "Ti–In": 2.85}, "neighbours": {"Ti1": "4 Ga at 2.68 Å, 2 In at 2.91 Å and 8 Ti at 3.14 Å", "Ti2": "3 Ga (1 at 2.63 and 2 at 2.71 Å), 2 In at 2.85 Å and 6 Ti (1 at 2.92, 3 at 3.14 and 2 at 3.21 Å)", "In": "10 Ti (8 at 2.85 and 2 at 2.91 Å)", "Ga": "8 Ti (2 at 2.63, 2 at 2.68 and 4 at 2.71 Å) and 1 Ga at 2.72 Å"}, "shortest_distances_of_other_pairs_Å": {"In–Ga": 3.96}, "lowest_mixture_of_other_formulas": [{"formula": "Ti5Ga3", "space_group": "I4/mcm", "share_of_atoms": 0.667, "formation_energy_eV_per_atom": -0.507, "structure_is_from": "the Materials Project"}, {"formula": "Ti2In", "space_group": "I4/mmm", "share_of_atoms": 0.25, "formation_energy_eV_per_atom": -0.227, "structure_is_from": "OQMD"}, {"formula": "TiIn", "space_group": "P4/mmm", "share_of_atoms": 0.083, "formation_energy_eV_per_atom": -0.263, "structure_is_from": "the Materials Project"}], "energy_above_that_mixture_meV_per_atom": 66}, "structure": {"cell": {"a": 6.932, "c": 11.63}, "sites": [["Ti", "4c", 0, 0, 0], ["Ti", "16l", 0.16, 0.66, 0.1501], ["In", "4a", 0, 0, 0.25], ["Ga", "8h", 0.3612, 0.8612, 0]], "relaxed_in": "r²SCAN", "before_relaxation": {"source": "a calculated one from the Alexandria database", "space_group": "I4/mcm", "cell": {"a": 6.972, "c": 11.493}, "sites": [["Ti", "4c", 0, 0, 0], ["Ti", "16l", 0.1532, 0.6532, 0.1536], ["In", "4a", 0, 0, 0.25], ["Ga", "8h", 0.3569, 0.8569, 0]]}}, "run_times": {"relaxation_and_ground_state": ["The learned potential PET-MAD, first guess at the structure, which DFT may not use (16 atoms): 20 s on 4 vCPUs (AMD EPYC).", "r²SCAN single point, 2 runs (16 atoms): 25 s (32 k-points, spin-polarised) and 40 s (200 k-points, light settings) on 4 vCPUs (Intel Xeon).", "r²SCAN single point, 58 runs (spin-polarised): from 10 s to 3.0 min (both of those: 16 atoms, 200 k-points, light settings) on 16 vCPUs, summing to 66 min.", "r²SCAN relaxation, 3 runs (spin-polarised): from 29 s (16 atoms, 144 k-points, 6 steps) to 34 s (32 atoms, 64 k-points, 6 steps) on 16 vCPUs, summing to 95 s.", "r²SCAN single point, 9 runs (16 atoms, 200 k-points, spin-polarised, light settings): 62 s to 7.1 min each on 16 vCPUs, summing to 25 min.", "r²SCAN single point with band energies (16 atoms, 7×7×7 k-mesh, bands at 148 k-points, spin-polarised): 68 s on 16 vCPUs (Intel Xeon).", "Together these used 25 vCPU-hours."]}}